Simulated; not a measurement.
{"formula": "HgRh2Se4", "space_group": "Fd-3m", "property": "doping limits", "method": {"name": "r²SCAN supercells of the charged native defects, at one k-point, corrected for their size, and set against HSE06's band edges", "program": "VASP 6.6.1, with our DFT code for the band edges and the permittivity, and pydefect 0.10.1 for the correction", "known_error": "Where two crystals' limits differed by 0.75 eV or more, the one with the lower value had reached the higher measured carrier density in 26 of 26 p-type pairs, mostly against three oxides, and 36 of 47 n-type ones, and in wide gaps the limits can be too hopeful by 0.7 eV or more."}, "notes": ["A limit is the Fermi level at which the first of these native defects costs nothing, and says nothing of whether a dopant dissolves or is shallow."], "caution": "Some of these results are doubtful; see the notes after them.", "values": {"host_band_gap_eV": 0.95, "p_type_limit_above_valence_band_eV": -0.05, "n_type_limit_below_conduction_band_eV": -0.15, "growth_for_these_limits": "the best for each doping"}, "structure": {"origin_choice": 2, "cell": {"a": 10.717}, "sites": [["Hg", "8a", 0.125, 0.125, 0.125], ["Rh", "16d", 0.5, 0.5, 0.5], ["Se", "32e", 0.268, 0.268, 0.268]], "relaxed_in": "r²SCAN", "starting_structure": "a calculated one, made by putting other elements into a structure from the Materials Project or the Crystallography Open Database and relaxing it with the learned potential PET-OMat"}, "ground_state": {"method": "r²SCAN", "program": "our DFT code", "energy_above_hull_meV_per_atom": 2, "magnetic_order": "none"}, "notes_on_the_results": {"notes": ["The limits are from vacancies of Hg, Rh and Se; interstitial Hg, Rh and Se; the antisites Se on Hg, Se on Rh, Hg on Se, Rh on Se, Rh on Hg and Hg on Rh. Net charges are in brackets, with any spin. With its electrons paired, each is taken at its usual charges, or, if it has none, at growing charges of both signs, up to one that is too great for it, and beyond 4 only as far as its ions' full charges lead. Unpaired electrons are tried where one of those states has a level for them. A listed state needn't be the defect's stable one anywhere in the gap, and at a high charge may include carriers that the host traps beside it. The supercell has 56 atoms, and its images lie 10.7 Å apart. There, at one mean-value k-point, away from Γ, VASP relaxed 56 defect structures with PBEsol, and then, with r²SCAN, each defect's best at each charge that it held. A relaxation stops, often at its first step in the second functional, once it is predicted to gain under 4 meV more in the first or 8 meV in the second, and that gain is counted. One that runs out of steps may have up to 50 meV left. The size correction (after Kumagai and Oba) uses a static permittivity of 19.0, from our DFT code's perturbation theory with r²SCAN. That functional gives this crystal a direct gap of only 0.50 eV, so the permittivity is a rough one, from a coarse k-mesh that avoids the points of high symmetry.", "Aligned by the mean electrostatic potential, HSE06's valence-band top lies 0.28 eV below r²SCAN's, and its conduction-band bottom 0.26 eV above r²SCAN's, whose gap is 0.40 eV with the supercell's settings. These values leave out spin–orbit coupling, which narrows the ground state's gap by 0.09 eV. The chemical potentials are bounded by the crystal's competing phases, calculated in our DFT code with r²SCAN at 0 K. Any lower form of its own formula is ignored. These energies put the crystal 2 meV per atom above its competing phases of other formulas, which is within the functional's error, so it is taken as level with them, which narrows the chemical potentials' range or fixes them.", "p-type limit: −0.05 eV, counted from the valence-band top into the gap, and so inside the band. Only with the Fermi level there would Hg on Se (2+) cost nothing. By HSE06's edges that is too near the edge to tell whether p-type doping is hindered. This is with chemical potentials, counted from the elements at 0 K, of 0.00 eV for Hg, −0.60 eV for Rh and −0.52 eV for Se, in equilibrium with elemental Hg, solid HgRh₄Se₈ (structure by analogy) and solid HgSe from the Materials Project.", "In that growth, with the Fermi level at the valence-band top, the formation energies, in the order in which the donors would pin it, are 0.10 eV for Hg on Se (2+), 0.51 eV for Rh on Hg (2+, spin 1/2), 1.24 eV for Se on Rh (3+), 1.16 eV for Se on Hg (2+), 1.23 eV for interstitial Hg (2+), 1.95 eV for interstitial Rh (3+), 1.30 eV for Se on Rh (2+, spin 1/2), 1.41 eV for interstitial Rh (2+, spin 1/2), 0.71 eV for Rh on Hg (+), 0.89 eV for Hg on Se (+, spin 1/2), 1.86 eV for the Se vacancy (2+), 1.52 eV for interstitial Hg (+, spin 1/2), 3.04 eV for Rh on Se (2+, spin 1/2), 1.61 eV for Se on Rh (+), 1.69 eV for interstitial Rh (+), 1.83 eV for the Se vacancy (+, spin 1/2) and 2.44 eV for Rh on Se (+). Where a defect costs more at a greater charge, by these energies it never takes that charge with the Fermi level in the gap. Hg on Se (2+) has 3 Rh at 2.73 to 2.76 Å and 1 Hg at 2.80 Å, where Se had 3 Rh at 2.50 Å and 1 Hg at 2.65 Å, and lies 0.4 Å off the site.", "n-type limit: −0.15 eV, counted from the conduction-band bottom into the gap, and so inside the band. Only with the Fermi level there would the Hg vacancy (2−) cost nothing. By HSE06's edges that is too near the edge to tell whether n-type doping is hindered. This is with chemical potentials, counted from the elements at 0 K, of 0.00 eV for Hg, −0.38 eV for Rh and −0.63 eV for Se, in equilibrium with elemental Hg, solid HgRh₄Se₈ (structure by analogy) and solid RhHg₄ from OQMD.", "In that growth, with the Fermi level at the conduction-band bottom, the formation energies, in the order in which the acceptors would pin it, are 0.29 eV for the Hg vacancy (2−), 1.82 eV for the Rh vacancy (3−), 0.64 eV for the Hg vacancy (−, spin 1/2), 1.86 eV for the Rh vacancy (2−, spin 1/2), 1.19 eV for Hg on Rh (−) and 1.91 eV for Rh on Se (−). Around the Hg vacancy (2−), its 4 nearest Se (at first 2.65 Å away) move about 0.1 Å inwards.", "Se on Hg (4+), Se on Hg (+), Se on Hg (3+), Hg on Se (4+), Hg on Se (3+) and Rh on Se (3+) are left out, since each doesn't hold that charge here, and takes electrons from the valence band or from distant atoms. The Se vacancy (2−), the Se vacancy (−), interstitial Se (2−), interstitial Se (−), Se on Rh (−), Hg on Se (2−), Hg on Se (−), Rh on Se (3−) and Rh on Se (2−) are left out, since each doesn't hold that charge here, and gives electrons to the conduction band or to distant atoms. Whether a defect holds a charge was tested only in PBEsol or r²SCAN, so a state that is left out might be held with the Fermi level between r²SCAN's band edge and HSE06's. Both limits lie beyond r²SCAN's own band edges, so such a state could pin the Fermi level sooner. A hole or an electron in a wide orbital that is made of a band's own states is taken to move with that band's edge from r²SCAN to HSE06. The formation energies above include that change, which is 0.57 eV for the Se vacancy (2+), 0.28 eV for the Se vacancy (+, spin 1/2), 0.57 eV for interstitial Rh (3+), 0.26 eV for Hg on Se (+, spin 1/2) and 0.85 eV for Rh on Se (2+, spin 1/2).", "The remaining notes are on the crystal's structure and ground state.", "In r²SCAN, a gap as narrow as this crystal's is often half the real one, or less."]}, "run_times": {"this_property": ["Our DFT code, r²SCAN single point (14 atoms, 3×3×3 k-mesh): 9 s on 4 vCPUs (Intel Xeon).", "Our DFT code, HSE06 single point with band energies (14 atoms, 4×4×4 k-mesh, bands at 2 k-points): 2.0 min on 16 vCPUs (Intel Xeon).", "Our DFT code, HSE06 single point (14 atoms, 4×4×4 k-mesh): 22 s on 16 vCPUs (AMD EPYC).", "Our DFT code, r²SCAN single point with band energies (14 atoms, 4×4×4 k-mesh, bands at 4 k-points): 17 s on 4 vCPUs (Intel Xeon).", "Our DFT code, r²SCAN DFPT permittivity and Born charges with their ground state (14 atoms, 3×3×3 k-mesh): 8.6 min on 4 vCPUs (Intel Xeon).", "Our DFT code, r²SCAN DFPT Γ-point phonons with their ground state (14 atoms, 3×3×3 k-mesh): 14 min on 16 vCPUs (Intel Xeon).", "pydefect, finite-size charge corrections, 81 runs: 2 to 4 s each on 4 vCPUs, summing to 3.0 min.", "Its runs, timed or not, include those on the perfect crystal, and any on an element, but not those behind its hull of competing phases."]}}